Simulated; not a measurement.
{"formula": "Ba4Zr3O10", "space_group": "I4/mmm", "property": "dielectric response", "method": {"name": "r²SCAN perturbation theory, at 0 K", "program": "dft", "known_error": "In our tests against measurements, in r²SCAN, electronic permittivities under 5, in transition metals' compounds, were typically 10% off (4 crystals), and static ones over 40 were from 6 to 130% too high, the largest worst (8, mostly measured at room temperature)."}, "notes": ["The indices and the reflectance, at normal incidence, hold well below the gap and above the vibrations, and the polarisability is by Clausius and Mossotti's relation. A single permittivity is a mean over directions, and the single index and the reflectance follow from the mean electronic permittivity. The principal indices are listed lowest first, and the birefringence is their spread.", "Tensors have x along a and y in the plane of a and b, and a Born tensor is that of the atom at its site's listed position, with a row for each direction of the field. An element's sites are numbered in the structure's order.", "The listed frequencies are harmonic, at Γ and transverse, with each degenerate set given once. Stability away from Γ wasn't calculated.", "The remaining notes are on the crystal's structure and ground state.", "The gap in r²SCAN is typically 20 to 30% too narrow, by our tests."], "values": {"static_permittivity": 40.9, "electronic_permittivity": 4.33, "ionic_permittivity": 36.5, "refractive_index": 2.08, "principal_refractive_indices": [2.077, 2.077, 2.086], "birefringence": 0.009, "reflectance_below_the_gap": 0.123, "electronic_polarisability_Å3_per_formula_unit": 33.6, "static_permittivity_tensor": [[47.3, 0, 0], [0, 47.3, 0], [0, 0, 28.0]], "electronic_permittivity_tensor": [[4.31, 0, 0], [0, 4.31, 0], [0, 0, 4.35]], "born_charges_e": [{"site": "Ba1", "mean": 2.7, "tensor": [[2.52, 0, 0], [0, 2.52, 0], [0, 0, 3.05]]}, {"site": "Ba2", "mean": 2.7, "tensor": [[2.73, 0, 0], [0, 2.73, 0], [0, 0, 2.64]]}, {"site": "Zr1", "mean": 5.92, "tensor": [[5.98, 0, 0], [0, 5.98, 0], [0, 0, 5.8]]}, {"site": "Zr2", "mean": 5.79, "tensor": [[5.9, 0, 0], [0, 5.9, 0], [0, 0, 5.57]]}, {"site": "O1", "mean": -2.88, "tensor": [[-2.01, 0, 0], [0, -4.7, 0], [0, 0, -1.92]]}, {"site": "O2", "mean": -2.87, "tensor": [[-2.02, 0, 0], [0, -2.02, 0], [0, 0, -4.57]]}, {"site": "O3", "mean": -2.69, "tensor": [[-2.08, 0, 0], [0, -2.08, 0], [0, 0, -3.9]]}, {"site": "O4", "mean": -2.85, "tensor": [[-2.04, 0, 0], [0, -4.64, 0], [0, 0, -1.88]]}], "infrared_active_frequencies_cm-1": [64, 106, 116, 124, 129, 178, 203, 206, 214, 223, 265, 426, 458, 489, 500, 655], "permittivity_that_each_adds": [0.02, 17.2, 0.05, 0.23, 3.5, 1.77, 5.06, 0.3, 2.66, 0.62, 3.47, 0.0, 0.54, 0.0, 1.1, 0.02], "other_optical_frequencies_cm-1": [56, 81, 110, 115, 143, 169, 197, 214, 217, 238, 245, 254, 399, 497, 557, 697], "highest_polar_longitudinal_frequency_cm-1": 685}, "structure": {"cell": {"a": 4.204, "c": 30.258}, "sites": [["Ba", "4e", 0, 0, 0.2963], ["Ba", "4e", 0, 0, 0.4311], ["Zr", "2a", 0, 0, 0], ["Zr", "4e", 0, 0, 0.1399], ["O", "4c", 0, 0.5, 0], ["O", "4e", 0, 0, 0.0695], ["O", "4e", 0, 0, 0.2089], ["O", "8g", 0, 0.5, 0.139]], "relaxed_in": "r²SCAN", "starting_structure": "a calculated one from the Alexandria database"}, "ground_state": {"method": "r²SCAN", "program": "dft", "energy_above_hull_meV_per_atom": 0, "magnetic_order": "none"}, "notes_on_the_results": {"notes": ["Of the 36.5 that the ions add to the mean permittivity, 17.2 comes from the vibration at 106 cm⁻¹ (kinetic energy 47% O, 39% Ba and 14% Zr), 5.06 from that at 203 cm⁻¹ (61% O and 37% Zr) and 3.50 from that at 129 cm⁻¹ (43% Ba, 33% O and 24% Zr). The polar vibrations' mean frequency, weighted by what each adds and taken over inverse squares, is 133 cm⁻¹.", "The lowest optical vibration's kinetic energy is 69% Ba and 23% Zr, and the highest one's 97% O.", "The structure's symmetry forbids piezoelectricity."]}, "run_times": {"this_property": ["r²SCAN DFPT Γ-point phonons, permittivity and Born charges with their ground state (17 atoms, 49 k-points, 128-point k-mesh for the field's response in a reduced basis): 6.0 min on 16 vCPUs (AMD EPYC)."]}}